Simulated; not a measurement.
{"formula": "MnPt3", "space_group": "I4/mmm", "property": "relaxed structure and formation energy", "method": {"name": "r²SCAN", "program": "our DFT code", "known_error": "On magnetic metals in our tests, it missed measured formation enthalpies by 0.08 eV per atom and volumes by 2% on average. Its competing phases and elements may have used any of our builds. Put on one zero, their energies agreed within 0.13 meV per atom in nine of ten, but about one magnetic run in fifty ended in another state."}, "notes": ["A learned potential took the relaxation's first steps, and DFT finished it. No distortion of lower symmetry was looked for, except any that an order of spins or orbitals brings, so the crystal may be unstable against one.", "The values with spin–orbit coupling rest on a further run, with no atom moved and the spins started along c. All the others leave it out. In our tests on six compounds, our DFT code and VASP differed by 0.01 eV per atom on average in the coupling's effect on the formation energy.", "The hull is built from a list of measured and predicted phases of these elements, in the same method. Most of those were relaxed by a learned potential and then loosely by DFT, which in a few left the potential's cell as it was.", "In our tests the cohesive energies of 22 transition metals missed by 0.4 eV per atom on average, and a compound carries its elements' errors in proportion.", "The states at the Fermi level are averaged over about 0.1 eV.", "A label such as Pt1 counts that element's sites, in the structure's order.", "The formation energy is relative to antiferromagnetic δ-Mn (lower in r²SCAN than its usual form) and fcc Pt.", "r²SCAN can give a metal moments that are too large, or that the real one lacks, and can choose the wrong order."], "structure": {"cell": {"a": 3.908, "c": 7.868}, "sites": [["Mn", "2a", 0, 0, 0], ["Pt", "2b", 0, 0, 0.5], ["Pt", "4d", 0, 0.5, 0.25]], "relaxed_in": "r²SCAN", "before_relaxation": {"source": "a calculated one from the Alexandria database", "space_group": "I4/mmm", "cell": {"a": 3.929, "c": 7.87}, "sites": [["Mn", "2a", 0, 0, 0], ["Pt", "2b", 0, 0, 0.5], ["Pt", "4d", 0, 0.5, 0.25]]}}, "values": {"formation_energy_eV_per_atom": -0.437, "energy_above_hull_meV_per_atom": 78, "cohesive_energy_eV_per_atom": 5.5, "band_gap_eV": 0.0, "states_at_fermi_level_per_eV_per_atom": 1.07, "unenhanced_sommerfeld_coefficient_mJ_per_K2_per_mol_of_atoms": 2.52, "density_g_per_cm3": 17.69, "volume_Å3_per_atom": 15.02, "magnetic_order": "antiferromagnetic", "kind_of_order_is_decided_in_this_method": true, "net_moment_μB_per_formula_unit": 0.0, "formation_energy_with_spin_orbit_eV_per_atom": -0.422, "band_gap_with_spin_orbit_eV": 0.0, "states_at_fermi_level_with_spin_orbit_per_eV_per_atom": 1.01, "dimensions_of_bonding": 3, "is_polar": false, "nearest_neighbours_Å": {"Mn–Pt": 2.76, "Pt–Pt": 2.76}, "neighbours": {"Mn": "12 Pt (4 at 2.76 and 8 at 2.77 Å) [cuboctahedron]", "Pt1": "4 Mn at 2.76 Å and 8 Pt at 2.77 Å [cuboctahedron]", "Pt2": "8 Pt (4 at 2.76 and 4 at 2.77 Å) and 4 Mn at 2.77 Å [cuboctahedron]"}, "shortest_distances_of_other_pairs_Å": {"Mn–Mn": 3.91}, "lowest_mixture_of_other_formulas": [{"formula": "Mn3Pt7", "space_group": "C2/m", "share_of_atoms": 0.625, "formation_energy_eV_per_atom": -0.544, "structure_is_from": "Alexandria"}, {"formula": "MnPt5", "space_group": "Cmmm", "share_of_atoms": 0.375, "formation_energy_eV_per_atom": -0.357, "structure_is_from": "Alexandria"}], "energy_above_that_mixture_meV_per_atom": 37}, "measured": ["Measured on MnPt3 (Pm-3m): saturation moment per atom 1.01 μB.", "Measured on MnPt3 (Pm-3m): volume 14.83 Å³/atom (diffraction)."], "notes_on_the_results": {"notes": ["The crystal lies 78 meV per atom above another structure of this formula, a measured one (COD 1523341) in space group Pm-3m. That structure has a formation energy of −0.515 eV per atom and 14.9 Å³ per atom, and is listed with 4 atoms in its primitive cell. On its own mesh of k-points, that structure's gap is zero in r²SCAN."]}, "run_times": {"relaxation_and_ground_state": ["The learned potential PET-OMat, first guess at the structure, which DFT may not use (4 atoms): 6 s on 4 vCPUs (Intel Xeon).", "Our DFT code, r²SCAN single point, 7 runs (spin-polarised): from 7 s (4 atoms, 600 k-points, light settings) to 28 s (8 atoms, 810 k-points) on 4 vCPUs (AMD EPYC), summing to 99 s.", "Our DFT code, r²SCAN relaxation (4 atoms, 600 k-points, spin-polarised, 4 steps): 15 s on 4 vCPUs (AMD EPYC).", "Our DFT code, r²SCAN relaxation, 2 runs (spin-polarised, 5 steps): 13 s (8 atoms, 810 k-points) and 16 s (4 atoms, 3,456 k-points) on 16 vCPUs (AMD EPYC).", "Our DFT code, r²SCAN single point with band energies (8 atoms, 810 k-points, bands at 186 k-points, spin-polarised): 15 s on 16 vCPUs (AMD EPYC).", "Our DFT code, r²SCAN single point with density of states (8 atoms, 144 k-points, 1,152-point k-mesh for the density of states, spin-polarised): 26 s on 4 vCPUs (AMD EPYC).", "Our DFT code, r²SCAN+SOC single point with density of states (8 atoms, 144 k-points, 1,152-point k-mesh for the density of states): 19 s on 16 vCPUs (AMD EPYC).", "Together these used 27 vCPU-minutes."]}}